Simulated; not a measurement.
{"formula": "C5H9Br4FeN2", "space_group": "P2_1", "property": "relaxed structure and formation energy", "method": {"name": "r²SCAN+rVV10", "program": "dft", "known_error": "On molecular and organic crystals with hydrogen in our tests, none with a Hubbard U, it put 14 formation energies 0.1 eV per atom below their measured enthalpies, and made volumes 5% too small, on average. Its competing phases and elements may have used any of our builds. Put on one zero, their energies agreed within 0.13 meV per atom in nine of ten, but about one magnetic run in fifty ended in another state."}, "notes": ["DFT took every step of the relaxation. No distortion of lower symmetry was looked for, except any that an order of spins or orbitals brings, so the crystal may be unstable against one.", "The hull is built from a list of measured and predicted phases of these elements, in the same method. Most of those were relaxed by a learned potential and then loosely by DFT, which in a few left the potential's cell as it was.", "In our tests the cohesive energies of 22 transition metals missed by 0.4 eV per atom on average, and a compound carries its elements' errors in proportion.", "The formation energy leaves out zero-point energy, which matters with so much hydrogen.", "The cohesive energy is relative to free atoms, and not to free molecules.", "An organic compound can lie far above the hull and still keep, since its bonds change only over high barriers.", "The groups are judged by their atoms' distances, and leave out bonds to metals.", "A label such as N1 counts that element's sites, in the structure's order.", "Without a U, the gap in r²SCAN+rVV10 of a compound with moments on an open d shell can be several times too narrow.", "r²SCAN+rVV10 can choose the wrong magnetic order, or give one to a crystal that really has none."], "caution": "Some of these results are doubtful; see the notes after them.", "values": {"formation_energy_eV_per_atom": -0.291, "energy_above_hull_meV_per_atom": 167, "cohesive_energy_eV_per_atom": 4.1, "band_gap_eV": 1.93, "gap_is_direct": false, "least_direct_gap_eV": 1.97, "density_g_per_cm3": 2.58, "volume_Å3_per_atom": 14.49, "magnetic_order": "antiferromagnetic", "kind_of_order_is_decided_in_this_method": true, "net_moment_μB_per_formula_unit": 0.0, "covalent_groups_of_non_metals_per_formula_unit": {"C5H9N2": 1}, "dimensions_of_bonding": 0, "is_polar": true, "nearest_neighbours_Å": {"H–C": 1.08, "N–C": 1.33, "Fe–Br": 2.33}, "neighbours": {"N1 and N2": "3 C at 1.33 to 1.46 Å", "H1, H2, H3, H4, H5, H6, H7, H8 and H9": "1 C at 1.08 to 1.09 Å", "Fe": "4 Br (1 at 2.33 and 3 at 2.35 Å) [FeBr₄ tetrahedron]", "C1 and C3": "1 H at 1.08 Å, 1 C at 1.36 Å and 1 N at 1.37 Å (C–C–N 107°)", "C2": "1 H at 1.08 Å and 2 N at 1.33 Å (N–C–N 108°)", "C4 and C5": "3 H at 1.09 Å and 1 N at 1.45 to 1.46 Å", "Br1, Br2, Br3 and Br4": "1 Fe at 2.33 to 2.35 Å"}, "lowest_mixture_of_other_formulas": [{"formula": "NH4Br", "space_group": "P-43m", "share_of_atoms": 0.571, "formation_energy_eV_per_atom": -0.6, "structure_is_from": "the Materials Project"}, {"formula": "C", "share_of_atoms": 0.226}, {"formula": "FeBr2", "space_group": "P-3m1", "share_of_atoms": 0.143, "formation_energy_eV_per_atom": -0.7, "structure_is_from": "the Materials Project"}, {"formula": "CH4", "space_group": "I-43m", "share_of_atoms": 0.059, "formation_energy_eV_per_atom": -0.258, "structure_is_from": "the Materials Project"}], "energy_above_that_mixture_meV_per_atom": 167}, "measured": ["The calculation began from the structure of COD 4340596 (doi:10.1021/ic500882z).", "Measured: volume 15.59 Å³/atom (300 K, diffraction).", "Measured: volume 15.59 Å³/atom (298 K, diffraction)."], "structure": {"cell": {"a": 6.685, "b": 14.053, "c": 6.478, "beta": 90.02}, "sites": [["N", "2a", 0.1226, 0, 0.4085], ["N", "2a", 0.0865, 0.6, 0.4586], ["H", "2a", 0.0289, 0.4751, 0.8778], ["H", "2a", 0.1735, 0.7381, 0.3857], ["H", "2a", 0.1766, 0.059, 0.7101], ["H", "2a", 0.0958, 0.6675, 0.1728], ["H", "2a", 0.3233, 0.8979, 0.5169], ["H", "2a", 0.2743, 0.8955, 0.2459], ["H", "2a", 0.2958, 0.6058, 0.7101], ["H", "2a", 0.3332, 0.6465, 0.2886], ["H", "2a", 0.4294, 0.9854, 0.3509], ["Fe", "2a", 0.2396, 0.3068, 0.2306], ["C", "2a", 0.0276, 0.5128, 0.7332], ["C", "2a", 0.0844, 0.0535, 0.574], ["C", "2a", 0.1594, 0.5757, 0.6499], ["C", "2a", 0.1788, 0.6673, 0.3171], ["C", "2a", 0.2992, 0.9408, 0.3795], ["Br", "2a", 0.1021, 0.8186, 0.8505], ["Br", "2a", 0.2788, 0.2943, 0.5873], ["Br", "2a", 0.3992, 0.4463, 0.1186], ["Br", "2a", 0.369, 0.168, 0.0786]], "relaxed_in": "r²SCAN+rVV10", "before_relaxation": {"source": "one from the Crystallography Open Database, whose cell is measured, but whose atoms' places may be assumed or poorly refined", "space_group": "P2_1", "cell": {"a": 6.745, "b": 14.364, "c": 6.759, "beta": 90.8}, "sites": [["N", "2a", 0.112, 0, 0.444], ["N", "2a", 0.115, 0.593, 0.432], ["H", "2a", 0.046, 0.451, 0.809], ["H", "2a", 0.108, 0.717, 0.308], ["H", "2a", 0.176, 0.079, 0.708], ["H", "2a", 0.193, 0.625, 0.142], ["H", "2a", 0.254, 0.878, 0.423], ["H", "2a", 0.302, 0.964, 0.231], ["H", "2a", 0.335, 0.58, 0.662], ["H", "2a", 0.363, 0.677, 0.312], ["H", "2a", 0.428, 0.977, 0.467], ["Fe", "2a", 0.234, 0.2981, 0.217], ["C", "2a", 0.049, 0.5, 0.686], ["C", "2a", 0.069, 0.058, 0.595], ["C", "2a", 0.195, 0.554, 0.603], ["C", "2a", 0.208, 0.657, 0.288], ["C", "2a", 0.295, 0.95, 0.391], ["Br", "2a", 0.114, 0.824, 0.842], ["Br", "2a", 0.31, 0.308, 0.563], ["Br", "2a", 0.395, 0.432, 0.059], ["Br", "2a", 0.405, 0.16, 0.089]]}}, "notes_on_the_results": {"notes": ["The crystal's relaxation moved far from the starting structure.", "Its volume ends 7% smaller than in the measured structure from which it began. The calculation leaves out thermal and zero-point expansion.", "The strongest bonds, judged by their lengths, form separate C₅H₉N₂ and FeBr₄ groups, and the shortest contact between those is H–H at 2.48 Å. That joins two of one kind of part, and not parts of different kinds. Between atoms other than H it is C–Br at 3.50 Å.", "The formation energy is relative to N₂ molecules, H₂ molecules, ferromagnetic bcc Fe, graphite and solid Br₂.", "The band gap is indirect, from the zone-boundary point k = (0.5, 0, 0) to the zone-boundary point k = (0.5, 0, −0.5). The least direct gap lies at the zone-boundary point k = (0.5, 0, 0). Here k is in the reciprocal axes of the conventional cell."]}, "run_times": {"relaxation_and_ground_state": ["The learned potential PET-OMat, first guess at the structure, which DFT may not use (42 atoms): 19 s on 4 vCPUs (Intel Xeon).", "r²SCAN+rVV10 single point, 34 runs: from 7 s (42 atoms, 16 k-points, spin-polarised, light settings) to 51 s (84 atoms, 12 k-points, spin-polarised, light settings) on 16 vCPUs, summing to 13 min.", "r²SCAN+rVV10 relaxation, 10 runs (spin-polarised): from 11 s (42 atoms, 16 k-points, 2 steps) to 2.4 min (42 atoms, 64 k-points, 8 steps) on 16 vCPUs, summing to 10 min.", "r²SCAN+rVV10 single point with band energies, 3 runs (42 atoms, 64 k-points, spin-polarised): from 67 s (bands at 121 k-points) to 2.8 min (bands at 105 k-points) on 16 vCPUs, summing to 5.5 min.", "Together these used 7.7 vCPU-hours."]}}